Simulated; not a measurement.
{"formula": "GaAlO3", "space_group": "Pna2_1", "property": "surface energy and band edges", "of": {"face": "(1 0 0)", "termination": "O (out of 3 O), with 2 O (out of 3 O) at 0.30 Å and 2 O at 0.92 Å beneath it as cut"}, "method": {"name": "r²SCAN on a slab", "program": "dft"}, "notes": ["The cut isn't flat, but goes round some atoms.", "The cut breaks 13.0 Al–O (1.83 to 2.19 Å) and 7.8 Ga–O (1.81 to 2.01 Å) bonds per nm², for the two new faces together.", "The slab is bare and stoichiometric. A learned potential (PET-OMat) chose its cut and starting positions, from which r²SCAN relaxed it, with its middle held.", "The remaining notes are on the crystal's structure and ground state.", "The gap in r²SCAN is typically 20 to 30% too narrow, by our tests."], "caution": "Some of these results are doubtful; see the notes after them.", "values": {"surface_energy_J_per_m2": null, "ionisation_energy_eV": null, "electron_affinity_eV": null}, "structure": {"cell": {"a": 4.94, "b": 8.513, "c": 9.063}, "sites": [["Ga", "4a", 0.1811, 0.1495, 0], ["Ga", "4a", 0.1848, 0.8421, 0.1862], ["Al", "4a", 0.1787, 0.4659, 0.2016], ["Al", "4a", 0.1888, 0.1576, 0.4093], ["O", "4a", 0.0175, 0.6793, 0.0592], ["O", "4a", 0.0301, 0.3359, 0.0597], ["O", "4a", 0.0372, 0.0126, 0.5605], ["O", "4a", 0.1491, 0.8308, 0.8223], ["O", "4a", 0.1511, 0.5073, 0.7909], ["O", "4a", 0.1685, 0.155, 0.7954]], "relaxed_in": "r²SCAN", "starting_structure": "a calculated one from the Materials Project", "slab": {"atoms": 200, "thickness_A": 24.7, "surface_cell": {"a": 8.51, "b": 9.06, "gamma": 90.0}}}, "ground_state": {"method": "r²SCAN", "program": "dft", "energy_above_hull_meV_per_atom": 30, "magnetic_order": "none"}, "notes_on_the_results": {"notes": ["More than 3.5 Å below the face, neighbouring atoms move 0.6 Å against each other as the slab relaxes, so it may no longer be a piece of this crystal. So its figures are unreliable, and none is given as a value."], "on_the_method": {"known_error": "None applies, since it gives no value."}}, "run_times": {"this_property": ["The learned potential PET-OMat, first guess at the structure, which DFT may not use (40 atoms): 12 s on 4 vCPUs (AMD EPYC).", "The learned potential PET-OMat, screening and relaxations of candidate slabs, 5 runs: from 71 s (at most 128 atoms, 1 face) to 5.2 min (at most 128 atoms, 9 faces) on 16 vCPUs, summing to 17 min.", "r²SCAN single point, 14 runs: from 16 s (80 atoms, 6 k-points, cell with vacuum) to 13 min (200 atoms, 42 k-points, cell with vacuum) on 16 vCPUs (AMD EPYC), summing to 30 min.", "r²SCAN single point, 4 runs (40 atoms): from 27 s (45 k-points) to 36 s (36 k-points) on 4 vCPUs (AMD EPYC), summing to 2.1 min.", "r²SCAN relaxation in a fixed cell, 6 runs (cell with vacuum): from 36 s (80 atoms, 8 k-points, 6 steps) to 2.3 min (200 atoms, 4 k-points, 9 steps) on 16 vCPUs (AMD EPYC), summing to 7.6 min.", "r²SCAN single point with band energies, 3 runs (cell with vacuum): from 2.0 min (120 atoms, 15 k-points, bands at 18 k-points) to 5.0 min (200 atoms, 9 k-points, bands at 14 k-points) on 16 vCPUs (AMD EPYC), summing to 12 min.", "r²SCAN single point with band energies, 2 runs (40 atoms, bands at 1 k-point): 23 s (16 k-points) and 33 s (45 k-points) on 4 vCPUs (AMD EPYC).", "HSE06 single point with band energies (40 atoms, 16 k-points, bands at 1 k-point): 34 s on 16 vCPUs (AMD EPYC).", "HSE06 single point, 2 runs (cell with vacuum): 83 s (80 atoms, 6 k-points) and 2.4 min (120 atoms, 4 k-points) on 16 vCPUs (AMD EPYC).", "Together these used 19 vCPU-hours.", "These runs were for 5 cuts of its faces together."]}}